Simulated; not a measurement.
{"formula": "SrGe(PO4)2", "space_group": "C2/c", "property": "Seebeck coefficient against doping and temperature", "of": {"carriers": "holes"}, "method": {"name": "Boltzmann equation at a constant relaxation time, on r²SCAN's bands with spin–orbit coupling", "program": "The DFT code and BoltzTraP2 26.3.1", "known_error": "In our only tests with gaps over 1 eV in r²SCAN, on three oxides and TiCoSb, whose gaps reach 2.2 eV, it fell short of all 14 measured coefficients, typically by a third."}, "notes": ["BoltzTraP2 interpolated the bands from 178 k-points that symmetry leaves distinct, and misses further points near the edges by about 1 meV.", "Each mass is that of one parabolic band with as many holes and the same conductivity or Seebeck coefficient.", "The values without an axis are for grains of all orientations side by side. In so low a symmetry the axes are the conductivity's principal ones, which are found anew at each doping and temperature.", "While one sign of carrier conducts, the coefficient depends on how the relaxation time changes with energy, and not on its length. The second set of values has scattering in proportion to the density of states, which in doped crystals missed measurements by more, nearly always falling short, and sometimes had the wrong sign.", "Doping only moves the Fermi level in the static crystal's bands, which is crude at 10²¹ per cm³. Phonon drag and polarons are left out, and whether the crystal can be so doped or so heated isn't calculated.", "The remaining notes are on the crystal's structure and ground state.", "The gap in r²SCAN is typically 20 to 30% too narrow, by our tests."], "caution": "Some of these results are doubtful; see the notes after them.", "values": {"net_doping_per_cm3": [1e+18, 1e+19, 1e+20, 1e+21], "seebeck_coefficient_microvolt_per_K": {"300 K": [634, 437, 247, 104], "600 K": [740, 542, 346, 164], "900 K": [787, 588, 391, 198]}, "seebeck_coefficient_with_scattering_by_density_of_states_microvolt_per_K": {"300 K": [559, 362, 173, 47], "600 K": [664, 466, 271, 106], "900 K": [725, 526, 330, 146]}, "seebeck_coefficient_by_axis_microvolt_per_K": {"best conducting": {"300 K": [628, 431, 240, 119], "600 K": [760, 562, 366, 181], "900 K": [802, 604, 406, 211]}, "second": {"300 K": [648, 450, 262, 92], "600 K": [722, 524, 328, 142], "900 K": [765, 566, 369, 175]}, "third": {"300 K": [600, 403, 210, 66], "600 K": [720, 522, 328, 174], "900 K": [805, 607, 411, 232]}}, "conductivity_over_relaxation_time_1e18_per_ohm_m_s": {"300 K": [0.013, 0.13, 1.3, 11], "600 K": [0.011, 0.11, 1.0, 9.5], "900 K": [0.0088, 0.088, 0.87, 8.0]}, "conductivity_over_relaxation_time_by_axis_1e18_per_ohm_m_s": {"best conducting": {"300 K": [0.02, 0.2, 1.9, 16], "600 K": [0.015, 0.15, 1.5, 15], "900 K": [0.014, 0.14, 1.4, 13]}, "second": {"300 K": [0.016, 0.16, 1.6, 15], "600 K": [0.015, 0.15, 1.5, 12], "900 K": [0.011, 0.11, 1.1, 9.6]}, "third": {"300 K": [0.0027, 0.027, 0.25, 1.4], "600 K": [0.0017, 0.017, 0.17, 1.3], "900 K": [0.0014, 0.014, 0.14, 1.3]}}, "fermi_level_below_the_valence_band_top_eV": {"300 K": [-0.12, -0.06, 0.0, 0.1], "600 K": [-0.31, -0.19, -0.07, 0.07], "900 K": [-0.53, -0.35, -0.17, 0.03]}, "conductivity_mass_in_electron_masses": {"300 K": [2.2, 2.2, 2.3, 2.6], "600 K": [2.7, 2.7, 2.7, 3.0], "900 K": [3.2, 3.2, 3.2, 3.5]}, "seebeck_mass_in_electron_masses": {"300 K": [3.0, 3.0, 3.1, 3.8], "600 K": [3.4, 3.4, 3.4, 3.5], "900 K": [3.2, 3.2, 3.2, 3.1]}, "highest_power_factor_over_relaxation_time_1e10_W_per_m_K2_s": {"300 K": 12, "600 K": 25, "900 K": 31}, "doping_at_that_power_factor_per_cm3": {"300 K": 8e+20, "600 K": 1e+21, "900 K": 1e+21}, "seebeck_coefficient_at_that_power_factor_microvolt_per_K": {"300 K": 116, "600 K": 164, "900 K": 198}, "gap_of_these_bands_eV": 5.3}, "structure": {"cell": {"a": 16.241, "b": 5.077, "c": 7.898, "beta": 115.28}, "sites": [["Sr", "4e", 0, 0.6979, 0.25], ["Ge", "4c", 0.25, 0.25, 0], ["P", "8f", 0.1473, 0.2411, 0.263], ["O", "8f", 0.0524, 0.2731, 0.1097], ["O", "8f", 0.1505, 0.0219, 0.8683], ["O", "8f", 0.1645, 0.4723, 0.404], ["O", "8f", 0.2252, 0.2345, 0.2043]], "relaxed_in": "r²SCAN", "starting_structure": "a measured one from the Crystallography Open Database"}, "ground_state": {"method": "r²SCAN", "program": "dft", "energy_above_hull_meV_per_atom": 0, "magnetic_order": "none"}, "notes_on_the_results": {"notes": ["The bands have a gap of 5.30 eV, against a gap of 5.30 eV without spin–orbit coupling.", "Within 0.3 eV of their top, the valence bands have maxima at the zone-boundary point k = (1, 0, 0) (one valley) and at the zone-boundary point k = (0, 0, 0.5) (one valley, 0.08 eV lower). Here k is in the reciprocal axes of the conventional cell. Valleys with a barrier of under 15 meV between them count as one.", "The highest power factor is sought among the dopings of 10¹⁷ to 10²¹ per cm³ that give the coefficient the carriers' own sign, and leave the Fermi level within 0.5 eV of the gap. At 600 and 900 K it is still rising at one of those limits."]}, "run_times": {"this_property": ["r²SCAN+SOC single point with band energies, 3 runs (24 atoms, 36 k-points): from 32 s (bands at 40 k-points) to 72 s (bands at 131 k-points) on 16 vCPUs (AMD EPYC), summing to 2.4 min.", "BoltzTraP2, band interpolation and Boltzmann transport (24 atoms, 14 bands, 178 irreducible k-points): 6 s on 4 vCPUs (AMD EPYC).", "BoltzTraP2, band interpolation and search for valleys (24 atoms, 14 bands, 178 irreducible k-points): 3 s on 4 vCPUs (AMD EPYC).", "Together these used 38 vCPU-minutes."]}}